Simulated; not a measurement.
{"material": "amorphous Sc₀.₉Ti₀.₁O₁.₅₅ on 4H-SiC", "family": "amorphous insulators on GaN and silicon carbide", "design": {"channel": "4H-SiC", "host": "Sc", "guest": "Ti", "share": 0.1, "nitrogen": 0}, "what": "one periodic stack of amorphous Sc₀.₉Ti₀.₁O₁.₅₅ and 4H-SiC(0001), with two interfaces", "formula": "Sc36Ti4C120H24O74Si120", "method": "Quenched from the melt with the learned potential PET-MAD, and partly relaxed in r²SCAN with the channel's inner planes held. The barriers use this stack's line-up, HSE06 edges for the channel, and dielectric-dependent PBE0 edges for the vibrating glass. The channel is two mirrored halves, whose backs are capped with hydrogen and face each other across a gap.", "check_against_measurements": {"summary": "Barriers for holes were compared with 18 photoemission values from three groups, mostly of simple oxides on GaN. A change of insulator within one group's values was 0.63 eV off, against 1.03 eV for predicting no change, but among the metal oxides alone it was hardly better than predicting no change. Barriers for electrons failed the same check (1.6 eV off, no better than no change), and oxynitrides, the interface's own dipole and the other properties are unchecked.", "properties": {"barrier for holes": {"bar": "missed, with an error in a change of 0.63 eV, where 0.5 was allowed and predicting no change gives 1.03", "least_change_taken_as_resolved": "0.65 eV"}}, "failed": {"barrier for electrons": "an error in a change of 1.63 eV, against a bar of 0.50 and 1.60 for predicting no change"}}, "known_limit": "Against 12 measured cases on GaN and SiC, ten of this method's conduction edges were within about 0.8 eV, as often high as low. MgO's was about 3 eV too low, and that of an oxide of Al and Ti 1.5 eV too high. So a change in the barrier for electrons between insulators was no better than predicting none.", "caveats": ["By our own rule, a cell is partly crystallised if its cations' strongest Bragg peak is over half a perfect crystal's. Glassy ones have 0.15 to 0.4 of it, and some lie between.", "The hybrid's gaps of these glasses can miss those of real films by about 2 eV either way. Silica's is 9.9 eV against a measured 8.9 (Afanas'ev and Stesmans, 2000), and MgO's barriers on GaN are 2.3 eV for holes and 0.1 for electrons, against a measured 1.2 and 2.8 (Supardan and colleagues, 2019)."], "quench_ps": 13.8, "partly_crystallised": false, "strongest_bragg_peak_of_the_cations": 0.293, "barriers_ev": {"electrons": 0.498, "holes": 2.238}, "r2scan_gap_at_one_k_point_ev": 2.014, "largest_force_left_ev_angstrom": 0.111, "structure_from_learned_potential": {"lattice_angstrom": [[9.228, 5.328, 0.0], [-9.228, 5.328, 0.0], [0.0, 0.0, 46.54]], "sites_fractional": [["Si", 0.0024, 0.4985, 0.5883], ["Si", 0.163, 0.8315, 0.5891], ["Si", 0.9953, 0.9975, 0.5885], ["Si", 0.1663, 0.3349, 0.589], ["Si", 0.3335, 0.6685, 0.5893], ["Si", 0.333, 0.1661, 0.5884], ["Si", 0.4989, 0.4986, 0.5888], ["Si", 0.667, 0.8323, 0.5899], ["Si", 0.5025, 0.0025, 0.5897], ["Si", 0.6652, 0.3342, 0.5883], ["Si", 0.8333, 0.6649, 0.5902], ["Si", 0.8328, 0.1634, 0.5886], ["C", 0.1672, 0.6671, 0.5751], ["C", 0.3329, 0.9987, 0.5761], ["C", 0.1652, 0.1665, 0.5758], ["C", 0.3328, 0.5013, 0.5758], ["C", 0.5008, 0.8343, 0.5763], ["C", 0.4984, 0.3328, 0.5748], ["C", 0.6666, 0.6655, 0.5761], ["C", 0.8306, 0.9973, 0.5748], ["C", 0.667, 0.1674, 0.5754], ["C", 0.8346, 0.4996, 0.5757], ["C", 0.9981, 0.8322, 0.5756], ["C", 0.9997, 0.3314, 0.5753], ["Si", 0.1669, 0.6669, 0.5347], ["Si", 0.3333, 0.9996, 0.5351], ["Si", 0.1663, 0.1668, 0.5349], ["Si", 0.3331, 0.5003, 0.535], ["Si", 0.5002, 0.8336, 0.5352], ["Si", 0.4997, 0.3333, 0.5346], ["Si", 0.6669, 0.6667, 0.5352], ["Si", 0.8325, 0.9992, 0.5346], ["Si", 0.6665, 0.1666, 0.5349], ["Si", 0.8336, 0.5001, 0.535], ["Si", 0.9994, 0.8329, 0.535], ["Si", 0.9999, 0.3329, 0.5347], ["C", 0.1667, 0.5, 0.5213], ["C", 0.3333, 0.8333, 0.5213], ["C", 0.1667, 1.0, 0.5213], ["C", 0.3333, 0.3333, 0.5213], ["C", 0.5, 0.6667, 0.5213], ["C", 0.5, 0.1667, 0.5213], ["C", 0.6667, 0.5, 0.5213], ["C", 0.8333, 0.8333, 0.5213], ["C", 0.6667, 1.0, 0.5213], ["C", 0.8333, 0.3333, 0.5213], ["C", 0.0, 0.6667, 0.5213], ["C", 0.0, 0.1667, 0.5213], ["Si", 0.1667, 0.5, 0.4806], ["Si", 0.3333, 0.8333, 0.4806], ["Si", 0.1667, 1.0, 0.4806], ["Si", 0.3333, 0.3333, 0.4806], ["Si", 0.5, 0.6667, 0.4806], ["Si", 0.5, 0.1667, 0.4806], ["Si", 0.6667, 0.5, 0.4806], ["Si", 0.8333, 0.8333, 0.4806], ["Si", 0.6667, 1.0, 0.4806], ["Si", 0.8333, 0.3333, 0.4806], ["Si", 0.0, 0.6667, 0.4806], ["Si", 0.0, 0.1667, 0.4806], ["C", 0.1667, 0.6667, 0.4671], ["C", 0.3333, 0.0, 0.4671], ["C", 0.1667, 0.1667, 0.4671], ["C", 0.3333, 0.5, 0.4671], ["C", 0.5, 0.8333, 0.4671], ["C", 0.5, 0.3333, 0.4671], ["C", 0.6667, 0.6667, 0.4671], ["C", 0.8333, 0.0, 0.4671], ["C", 0.6667, 0.1667, 0.4671], ["C", 0.8333, 0.5, 0.4671], ["C", 0.0, 0.8333, 0.4671], ["C", 0.0, 0.3333, 0.4671], ["Si", 0.1667, 0.6667, 0.4265], ["Si", 0.3333, 0.0, 0.4265], ["Si", 0.1667, 0.1667, 0.4265], ["Si", 0.3333, 0.5, 0.4265], ["Si", 0.5, 0.8333, 0.4265], ["Si", 0.5, 0.3333, 0.4265], ["Si", 0.6667, 0.6667, 0.4265], ["Si", 0.8333, 0.0, 0.4265], ["Si", 0.6667, 0.1667, 0.4265], ["Si", 0.8333, 0.5, 0.4265], ["Si", 0.0, 0.8333, 0.4265], ["Si", 0.0, 0.3333, 0.4265], ["C", 1.0, 0.5, 0.4131], ["C", 0.1667, 0.8333, 0.4131], ["C", 0.0, 0.0, 0.4131], ["C", 0.1667, 0.3333, 0.4131], ["C", 0.3333, 0.6667, 0.4131], ["C", 0.3333, 0.1667, 0.4131], ["C", 0.5, 0.5, 0.4131], ["C", 0.6667, 0.8333, 0.4131], ["C", 0.5, 1.0, 0.4131], ["C", 0.6667, 0.3333, 0.4131], ["C", 0.8333, 0.6667, 0.4131], ["C", 0.8333, 0.1667, 0.4131], ["Si", 1.0, 0.5, 0.3724], ["Si", 0.1667, 0.8333, 0.3724], ["Si", 0.0, 0.0, 0.3724], ["Si", 0.1667, 0.3333, 0.3724], ["Si", 0.3333, 0.6667, 0.3724], ["Si", 0.3333, 0.1667, 0.3724], ["Si", 0.5, 0.5, 0.3724], ["Si", 0.6667, 0.8333, 0.3724], ["Si", 0.5, 1.0, 0.3724], ["Si", 0.6667, 0.3333, 0.3724], ["Si", 0.8333, 0.6667, 0.3724], ["Si", 0.8333, 0.1667, 0.3724], ["C", 0.1667, 0.6667, 0.3589], ["C", 0.3333, 0.0, 0.3589], ["C", 0.1667, 0.1667, 0.3589], ["C", 0.3333, 0.5, 0.3589], ["C", 0.5, 0.8333, 0.3589], ["C", 0.5, 0.3333, 0.3589], ["C", 0.6667, 0.6667, 0.3589], ["C", 0.8333, 0.0, 0.3589], ["C", 0.6667, 0.1667, 0.3589], ["C", 0.8333, 0.5, 0.3589], ["C", 0.0, 0.8333, 0.3589], ["C", 0.0, 0.3333, 0.3589], ["H", 0.1667, 0.6667, 0.3359], ["H", 0.3333, 0.0, 0.3359], ["H", 0.1667, 0.1667, 0.3359], ["H", 0.3333, 0.5, 0.3359], ["H", 0.5, 0.8333, 0.3359], ["H", 0.5, 0.3333, 0.3359], ["H", 0.6667, 0.6667, 0.3359], ["H", 0.8333, 0.0, 0.3359], ["H", 0.6667, 0.1667, 0.3359], ["H", 0.8333, 0.5, 0.3359], ["H", 0.0, 0.8333, 0.3359], ["H", 0.0, 0.3333, 0.3359], ["Si", 0.0003, 0.5026, 0.0011], ["Si", 0.1705, 0.8397, 0.9976], ["Si", 0.0057, 0.0035, 0.9982], ["Si", 0.1673, 0.3343, 0.9997], ["Si", 0.3361, 0.667, 0.9998], ["Si", 0.3367, 0.1714, 0.0003], ["Si", 0.5035, 0.5046, 0.0015], ["Si", 0.6662, 0.8352, 0.9984], ["Si", 0.5019, 0.0029, 0.9979], ["Si", 0.6669, 0.3347, 0.0024], ["Si", 0.8357, 0.6737, 0.0015], ["Si", 0.8341, 0.166, 0.9985], ["C", 0.1688, 0.6699, 0.0121], ["C", 0.3361, 0.0033, 0.0128], ["C", 0.1687, 0.1696, 0.0133], ["C", 0.3338, 0.5003, 0.0138], ["C", 0.5005, 0.8353, 0.0128], ["C", 0.5017, 0.3365, 0.0145], ["C", 0.6687, 0.6717, 0.014], ["C", 0.8356, 0.0003, 0.0122], ["C", 0.6688, 0.1679, 0.0131], ["C", 0.835, 0.5037, 0.014], ["C", 0.0042, 0.8376, 0.013], ["C", 0.9999, 0.3347, 0.013], ["Si", 0.1674, 0.6678, 0.0536], ["Si", 0.3337, 0.0002, 0.0535], ["Si", 0.1667, 0.1669, 0.0539], ["Si", 0.3331, 0.4999, 0.0542], ["Si", 0.5001, 0.8339, 0.0535], ["Si", 0.4998, 0.3334, 0.0547], ["Si", 0.6671, 0.6683, 0.0543], ["Si", 0.8337, 0.9998, 0.0533], ["Si", 0.6669, 0.1661, 0.0538], ["Si", 0.8338, 0.5007, 0.0546], ["Si", 0.0012, 0.8348, 0.0537], ["Si", 0.9997, 0.3332, 0.0539], ["C", 0.1667, 0.5, 0.0675], ["C", 0.3333, 0.8333, 0.0675], ["C", 0.1667, 1.0, 0.0675], ["C", 0.3333, 0.3333, 0.0675], ["C", 0.5, 0.6667, 0.0675], ["C", 0.5, 0.1667, 0.0675], ["C", 0.6667, 0.5, 0.0675], ["C", 0.8333, 0.8333, 0.0675], ["C", 0.6667, 1.0, 0.0675], ["C", 0.8333, 0.3333, 0.0675], ["C", 0.0, 0.6667, 0.0675], ["C", 0.0, 0.1667, 0.0675], ["Si", 0.1667, 0.5, 0.1082], ["Si", 0.3333, 0.8333, 0.1082], ["Si", 0.1667, 1.0, 0.1082], ["Si", 0.3333, 0.3333, 0.1082], ["Si", 0.5, 0.6667, 0.1082], ["Si", 0.5, 0.1667, 0.1082], ["Si", 0.6667, 0.5, 0.1082], ["Si", 0.8333, 0.8333, 0.1082], ["Si", 0.6667, 1.0, 0.1082], ["Si", 0.8333, 0.3333, 0.1082], ["Si", 0.0, 0.6667, 0.1082], ["Si", 0.0, 0.1667, 0.1082], ["C", 0.1667, 0.6667, 0.1218], ["C", 0.3333, 0.0, 0.1218], ["C", 0.1667, 0.1667, 0.1218], ["C", 0.3333, 0.5, 0.1218], ["C", 0.5, 0.8333, 0.1218], ["C", 0.5, 0.3333, 0.1218], ["C", 0.6667, 0.6667, 0.1218], ["C", 0.8333, 0.0, 0.1218], ["C", 0.6667, 0.1667, 0.1218], ["C", 0.8333, 0.5, 0.1218], ["C", 0.0, 0.8333, 0.1218], ["C", 0.0, 0.3333, 0.1218], ["Si", 0.1667, 0.6667, 0.1623], ["Si", 0.3333, 0.0, 0.1623], ["Si", 0.1667, 0.1667, 0.1623], ["Si", 0.3333, 0.5, 0.1623], ["Si", 0.5, 0.8333, 0.1623], ["Si", 0.5, 0.3333, 0.1623], ["Si", 0.6667, 0.6667, 0.1623], ["Si", 0.8333, 0.0, 0.1623], ["Si", 0.6667, 0.1667, 0.1623], ["Si", 0.8333, 0.5, 0.1623], ["Si", 0.0, 0.8333, 0.1623], ["Si", 0.0, 0.3333, 0.1623], ["C", 1.0, 0.5, 0.1757], ["C", 0.1667, 0.8333, 0.1757], ["C", 0.0, 0.0, 0.1757], ["C", 0.1667, 0.3333, 0.1757], ["C", 0.3333, 0.6667, 0.1757], ["C", 0.3333, 0.1667, 0.1757], ["C", 0.5, 0.5, 0.1757], ["C", 0.6667, 0.8333, 0.1757], ["C", 0.5, 1.0, 0.1757], ["C", 0.6667, 0.3333, 0.1757], ["C", 0.8333, 0.6667, 0.1757], ["C", 0.8333, 0.1667, 0.1757], ["Si", 1.0, 0.5, 0.2164], ["Si", 0.1667, 0.8333, 0.2164], ["Si", 0.0, 0.0, 0.2164], ["Si", 0.1667, 0.3333, 0.2164], ["Si", 0.3333, 0.6667, 0.2164], ["Si", 0.3333, 0.1667, 0.2164], ["Si", 0.5, 0.5, 0.2164], ["Si", 0.6667, 0.8333, 0.2164], ["Si", 0.5, 1.0, 0.2164], ["Si", 0.6667, 0.3333, 0.2164], ["Si", 0.8333, 0.6667, 0.2164], ["Si", 0.8333, 0.1667, 0.2164], ["C", 0.1667, 0.6667, 0.23], ["C", 0.3333, 0.0, 0.23], ["C", 0.1667, 0.1667, 0.23], ["C", 0.3333, 0.5, 0.23], ["C", 0.5, 0.8333, 0.23], ["C", 0.5, 0.3333, 0.23], ["C", 0.6667, 0.6667, 0.23], ["C", 0.8333, 0.0, 0.23], ["C", 0.6667, 0.1667, 0.23], ["C", 0.8333, 0.5, 0.23], ["C", 0.0, 0.8333, 0.23], ["C", 0.0, 0.3333, 0.23], ["H", 0.1667, 0.6667, 0.2529], ["H", 0.3333, 0.0, 0.2529], ["H", 0.1667, 0.1667, 0.2529], ["H", 0.3333, 0.5, 0.2529], ["H", 0.5, 0.8333, 0.2529], ["H", 0.5, 0.3333, 0.2529], ["H", 0.6667, 0.6667, 0.2529], ["H", 0.8333, 0.0, 0.2529], ["H", 0.6667, 0.1667, 0.2529], ["H", 0.8333, 0.5, 0.2529], ["H", 0.0, 0.8333, 0.2529], ["H", 0.0, 0.3333, 0.2529], ["O", 0.1553, 0.3354, 0.9643], ["O", 0.5828, 0.9549, 0.7918], ["Sc", 0.8435, 0.216, 0.8839], ["Sc", 0.1917, 0.5052, 0.6543], ["O", 0.3381, 0.1711, 0.7861], ["O", 0.2831, 0.6375, 0.7319], ["Sc", 0.9007, 0.2773, 0.7029], ["Ti", 0.3254, 0.5129, 0.7137], ["Sc", 0.3824, 0.8085, 0.8177], ["Sc", 0.7133, 0.43, 0.6993], ["Sc", 0.4889, 0.6521, 0.9371], ["O", 0.4197, 0.4576, 0.9136], ["Sc", 0.1512, 0.182, 0.7098], ["O", 0.6141, 0.5084, 0.676], ["O", 0.3213, 0.9362, 0.8973], ["O", 0.6506, 0.8275, 0.9631], ["O", 0.6686, 0.3506, 0.9667], ["O", 0.9535, 0.4185, 0.8596], ["O", 0.1758, 0.8554, 0.9629], ["O", 0.8361, 0.065, 0.9095], ["O", 0.544, 0.8202, 0.9106], ["Sc", 0.0062, 0.1549, 0.9354], ["O", 0.4263, 0.666, 0.7927], ["O", 0.9616, 0.1695, 0.7341], ["Sc", 0.584, 0.657, 0.6549], ["Sc", 0.2218, 0.7753, 0.7121], ["Sc", 0.2575, 0.9709, 0.7659], ["O", 0.3028, 0.656, 0.8495], ["O", 0.4819, 0.481, 0.8207], ["O", 0.152, 0.6657, 0.6721], ["O", 0.3039, 0.2726, 0.677], ["O", 0.3303, 0.1701, 0.6238], ["O", 0.5126, 0.5137, 0.9665], ["Sc", 0.3882, 0.7978, 0.886], ["Sc", 0.661, 0.0011, 0.9362], ["Sc", 0.6965, 0.1977, 0.6488], ["O", 0.4961, 0.4933, 0.6239], ["O", 0.6426, 0.8513, 0.7406], ["O", 0.3902, 0.9273, 0.7414], ["Sc", 0.8272, 0.9845, 0.6558], ["Ti", 0.4646, 0.1095, 0.8835], ["Sc", 0.1432, 0.4813, 0.8766], ["O", 0.5002, 0.5542, 0.736], ["O", 0.6705, 0.8292, 0.6253], ["O", 0.8293, 0.6234, 0.7173], ["O", 0.4176, 0.1967, 0.9121], ["O", 0.8278, 0.1526, 0.6235], ["O", 0.8398, 0.6585, 0.6252], ["Sc", 0.304, 0.4934, 0.8233], ["Ti", 0.6483, 0.0834, 0.8224], ["O", 0.8501, 0.2257, 0.7825], ["O", 0.2916, 0.1194, 0.729], ["Sc", 0.7275, 0.3216, 0.7653], ["O", 0.3568, 0.9327, 0.6857], ["O", 0.0349, 0.3459, 0.9108], ["O", 0.8353, 0.1541, 0.9635], ["O", 0.1667, 0.3402, 0.625], ["Ti", 0.821, 0.5119, 0.9491], ["Sc", 0.9594, 0.605, 0.6498], ["O", 0.4158, 0.2115, 0.8571], ["Sc", 0.4839, 0.1042, 0.7131], ["O", 0.8866, 0.4976, 0.7883], ["O", 0.65, 0.2485, 0.8123], ["O", 0.8559, 0.4073, 0.6733], ["Sc", 0.4125, 0.312, 0.7512], ["Sc", 0.9204, 0.3749, 0.8176], ["Sc", 0.9183, 0.6456, 0.7565], ["O", 0.3318, 0.6735, 0.6251], ["O", 0.4946, 0.9719, 0.8481], ["O", 0.251, 0.6243, 0.9083], ["O", 0.7839, 0.7215, 0.7662], ["Sc", 0.2289, 0.0245, 0.9361], ["Sc", 0.7043, 0.7165, 0.721], ["O", 0.7263, 0.807, 0.6817], ["O", 0.5159, 0.0097, 0.9633], ["O", 0.1501, 0.1294, 0.9109], ["O", 0.5645, 0.2267, 0.6768], ["Sc", 0.1586, 0.1645, 0.6454], ["O", 0.9904, 0.5039, 0.9643], ["O", 0.591, 0.4178, 0.7789], ["O", 0.8144, 0.1501, 0.8413], ["O", 0.255, 0.8403, 0.7957], ["O", 0.0277, 0.0159, 0.9633], ["O", 0.1018, 0.8067, 0.7414], ["O", 0.1183, 0.4209, 0.8006], ["O", 0.9207, 0.4215, 0.7363], ["Sc", 0.5916, 0.6025, 0.7842], ["O", 0.6541, 0.3311, 0.6233], ["O", 0.6405, 0.1458, 0.8972], ["O", 0.5811, 0.3119, 0.7314], ["O", 0.157, 0.8221, 0.6245], ["O", 0.0194, 0.5004, 0.6236], ["Sc", 0.3071, 0.2843, 0.8869], ["O", 0.8331, 0.6687, 0.9659], ["Sc", 0.149, 0.4958, 0.9418], ["Sc", 0.4858, 0.3286, 0.652], ["Sc", 0.4815, 0.2936, 0.8159], ["O", 0.2399, 0.3511, 0.7412], ["O", 0.768, 0.1098, 0.6778], ["Sc", 0.3261, 0.8474, 0.6473], ["O", 0.3332, 0.6467, 0.9644], ["O", 0.2222, 0.3662, 0.8586], ["O", 0.988, 0.0016, 0.6235], ["O", 0.3488, 0.1866, 0.9651], ["O", 0.5058, 0.0076, 0.6254], ["O", 0.722, 0.4819, 0.9185], ["O", 0.1311, 0.3894, 0.6935], ["Sc", 0.0497, 0.3599, 0.7599], ["Sc", 0.7678, 0.0547, 0.7545], ["O", 0.3919, 0.5957, 0.6776], ["Sc", 0.51, 0.3643, 0.9388], ["Sc", 0.4555, 0.7936, 0.7576], ["O", 0.0184, 0.074, 0.6779], ["O", 0.6875, 0.1518, 0.7328]]}, "structure_after_r2scan": {"lattice_angstrom": [[9.228, 5.328, 0.0], [-9.228, 5.328, 0.0], [0.0, 0.0, 46.54]], "sites_fractional": [["Si", 0.0007, 0.4962, 0.588], ["Si", 0.1608, 0.8295, 0.5888], ["Si", 0.9931, 0.9953, 0.5884], ["Si", 0.1643, 0.3328, 0.5889], ["Si", 0.3315, 0.6662, 0.5893], ["Si", 0.3308, 0.1639, 0.5884], ["Si", 0.497, 0.4967, 0.5887], ["Si", 0.6646, 0.8298, 0.5896], ["Si", 0.4998, 0.0001, 0.5896], ["Si", 0.6633, 0.3326, 0.5884], ["Si", 0.8318, 0.6632, 0.5902], ["Si", 0.8309, 0.1616, 0.5886], ["C", 0.1656, 0.6652, 0.5752], ["C", 0.331, 0.997, 0.576], ["C", 0.1634, 0.1647, 0.5759], ["C", 0.3311, 0.4994, 0.5759], ["C", 0.4988, 0.8323, 0.5763], ["C", 0.4967, 0.3311, 0.5749], ["C", 0.6651, 0.6636, 0.5761], ["C", 0.8288, 0.9956, 0.5749], ["C", 0.6652, 0.1658, 0.5756], ["C", 0.8331, 0.4979, 0.5758], ["C", 0.9964, 0.8307, 0.5755], ["C", 0.9979, 0.3293, 0.5752], ["Si", 0.1667, 0.6666, 0.5347], ["Si", 0.333, 0.9993, 0.535], ["Si", 0.166, 0.1664, 0.5349], ["Si", 0.3328, 0.5, 0.535], ["Si", 0.4998, 0.8332, 0.5352], ["Si", 0.4994, 0.3329, 0.5346], ["Si", 0.6667, 0.6663, 0.5352], ["Si", 0.8321, 0.9988, 0.5347], ["Si", 0.6663, 0.1663, 0.5349], ["Si", 0.8333, 0.4998, 0.535], ["Si", 0.9991, 0.8326, 0.5349], ["Si", 0.9996, 0.3324, 0.5347], ["C", 0.1667, 0.5, 0.5213], ["C", 0.3333, 0.8333, 0.5213], ["C", 0.1667, 1.0, 0.5213], ["C", 0.3333, 0.3333, 0.5213], ["C", 0.5, 0.6667, 0.5213], ["C", 0.5, 0.1667, 0.5213], ["C", 0.6667, 0.5, 0.5213], ["C", 0.8333, 0.8333, 0.5213], ["C", 0.6667, 1.0, 0.5213], ["C", 0.8333, 0.3333, 0.5213], ["C", 0.0, 0.6667, 0.5213], ["C", 0.0, 0.1667, 0.5213], ["Si", 0.1667, 0.5, 0.4806], ["Si", 0.3333, 0.8333, 0.4806], ["Si", 0.1667, 1.0, 0.4806], ["Si", 0.3333, 0.3333, 0.4806], ["Si", 0.5, 0.6667, 0.4806], ["Si", 0.5, 0.1667, 0.4806], ["Si", 0.6667, 0.5, 0.4806], ["Si", 0.8333, 0.8333, 0.4806], ["Si", 0.6667, 1.0, 0.4806], ["Si", 0.8333, 0.3333, 0.4806], ["Si", 0.0, 0.6667, 0.4806], ["Si", 0.0, 0.1667, 0.4806], ["C", 0.1667, 0.6667, 0.4671], ["C", 0.3333, 0.0, 0.4671], ["C", 0.1667, 0.1667, 0.4671], ["C", 0.3333, 0.5, 0.4671], ["C", 0.5, 0.8333, 0.4671], ["C", 0.5, 0.3333, 0.4671], ["C", 0.6667, 0.6667, 0.4671], ["C", 0.8333, 0.0, 0.4671], ["C", 0.6667, 0.1667, 0.4671], ["C", 0.8333, 0.5, 0.4671], ["C", 0.0, 0.8333, 0.4671], ["C", 0.0, 0.3333, 0.4671], ["Si", 0.1667, 0.6667, 0.4265], ["Si", 0.3333, 0.0, 0.4265], ["Si", 0.1667, 0.1667, 0.4265], ["Si", 0.3333, 0.5, 0.4265], ["Si", 0.5, 0.8333, 0.4265], ["Si", 0.5, 0.3333, 0.4265], ["Si", 0.6667, 0.6667, 0.4265], ["Si", 0.8333, 0.0, 0.4265], ["Si", 0.6667, 0.1667, 0.4265], ["Si", 0.8333, 0.5, 0.4265], ["Si", 0.0, 0.8333, 0.4265], ["Si", 0.0, 0.3333, 0.4265], ["C", 1.0, 0.5, 0.4131], ["C", 0.1667, 0.8333, 0.4131], ["C", 0.0, 0.0, 0.4131], ["C", 0.1667, 0.3333, 0.4131], ["C", 0.3333, 0.6667, 0.4131], ["C", 0.3333, 0.1667, 0.4131], ["C", 0.5, 0.5, 0.4131], ["C", 0.6667, 0.8333, 0.4131], ["C", 0.5, 1.0, 0.4131], ["C", 0.6667, 0.3333, 0.4131], ["C", 0.8333, 0.6667, 0.4131], ["C", 0.8333, 0.1667, 0.4131], ["Si", 1.0, 0.5, 0.3724], ["Si", 0.1667, 0.8333, 0.3724], ["Si", 0.0, 0.0, 0.3724], ["Si", 0.1667, 0.3333, 0.3724], ["Si", 0.3333, 0.6667, 0.3724], ["Si", 0.3333, 0.1667, 0.3724], ["Si", 0.5, 0.5, 0.3724], ["Si", 0.6667, 0.8333, 0.3724], ["Si", 0.5, 1.0, 0.3724], ["Si", 0.6667, 0.3333, 0.3724], ["Si", 0.8333, 0.6667, 0.3724], ["Si", 0.8333, 0.1667, 0.3724], ["C", 0.1667, 0.6667, 0.3589], ["C", 0.3333, 0.0, 0.3589], ["C", 0.1667, 0.1667, 0.3589], ["C", 0.3333, 0.5, 0.3589], ["C", 0.5, 0.8333, 0.3589], ["C", 0.5, 0.3333, 0.3589], ["C", 0.6667, 0.6667, 0.3589], ["C", 0.8333, 0.0, 0.3589], ["C", 0.6667, 0.1667, 0.3589], ["C", 0.8333, 0.5, 0.3589], ["C", 0.0, 0.8333, 0.3589], ["C", 0.0, 0.3333, 0.3589], ["H", 0.1667, 0.6667, 0.3359], ["H", 0.3333, 0.0, 0.3359], ["H", 0.1667, 0.1667, 0.3359], ["H", 0.3333, 0.5, 0.3359], ["H", 0.5, 0.8333, 0.3359], ["H", 0.5, 0.3333, 0.3359], ["H", 0.6667, 0.6667, 0.3359], ["H", 0.8333, 0.0, 0.3359], ["H", 0.6667, 0.1667, 0.3359], ["H", 0.8333, 0.5, 0.3359], ["H", 0.0, 0.8333, 0.3359], ["H", 0.0, 0.3333, 0.3359], ["Si", 0.9999, 0.5016, 0.0011], ["Si", 0.1703, 0.8392, 0.9977], ["Si", 0.0052, 0.0023, 0.9985], ["Si", 0.1668, 0.3332, 0.9999], ["Si", 0.3357, 0.6659, 0.9997], ["Si", 0.3364, 0.1706, 0.0005], ["Si", 0.5034, 0.5035, 0.002], ["Si", 0.6666, 0.8346, 0.999], ["Si", 0.5015, 0.0024, 0.9981], ["Si", 0.6669, 0.3342, 0.0024], ["Si", 0.8355, 0.6724, 0.0016], ["Si", 0.8339, 0.1652, 0.9988], ["C", 0.1688, 0.6693, 0.012], ["C", 0.3359, 0.0028, 0.0128], ["C", 0.1686, 0.1687, 0.0133], ["C", 0.3336, 0.4996, 0.0138], ["C", 0.5001, 0.8345, 0.0127], ["C", 0.5016, 0.3356, 0.0145], ["C", 0.6689, 0.671, 0.0141], ["C", 0.8356, 0.9999, 0.0124], ["C", 0.6687, 0.1676, 0.013], ["C", 0.8348, 0.5029, 0.0141], ["C", 0.0037, 0.8365, 0.0131], ["C", 0.9997, 0.334, 0.013], ["Si", 0.1674, 0.6677, 0.0535], ["Si", 0.3337, 0.0001, 0.0535], ["Si", 0.1667, 0.1668, 0.0539], ["Si", 0.333, 0.4996, 0.0542], ["Si", 0.4998, 0.8335, 0.0535], ["Si", 0.4997, 0.3332, 0.0547], ["Si", 0.6672, 0.6682, 0.0544], ["Si", 0.8337, 0.9996, 0.0534], ["Si", 0.6668, 0.1662, 0.0538], ["Si", 0.8338, 0.5005, 0.0546], ["Si", 0.001, 0.8344, 0.0537], ["Si", 0.9996, 0.333, 0.0539], ["C", 0.1667, 0.5, 0.0675], ["C", 0.3333, 0.8333, 0.0675], ["C", 0.1667, 1.0, 0.0675], ["C", 0.3333, 0.3333, 0.0675], ["C", 0.5, 0.6667, 0.0675], ["C", 0.5, 0.1667, 0.0675], ["C", 0.6667, 0.5, 0.0675], ["C", 0.8333, 0.8333, 0.0675], ["C", 0.6667, 1.0, 0.0675], ["C", 0.8333, 0.3333, 0.0675], ["C", 0.0, 0.6667, 0.0675], ["C", 0.0, 0.1667, 0.0675], ["Si", 0.1667, 0.5, 0.1082], ["Si", 0.3333, 0.8333, 0.1082], ["Si", 0.1667, 1.0, 0.1082], ["Si", 0.3333, 0.3333, 0.1082], ["Si", 0.5, 0.6667, 0.1082], ["Si", 0.5, 0.1667, 0.1082], ["Si", 0.6667, 0.5, 0.1082], ["Si", 0.8333, 0.8333, 0.1082], ["Si", 0.6667, 1.0, 0.1082], ["Si", 0.8333, 0.3333, 0.1082], ["Si", 0.0, 0.6667, 0.1082], ["Si", 0.0, 0.1667, 0.1082], ["C", 0.1667, 0.6667, 0.1218], ["C", 0.3333, 0.0, 0.1218], ["C", 0.1667, 0.1667, 0.1218], ["C", 0.3333, 0.5, 0.1218], ["C", 0.5, 0.8333, 0.1218], ["C", 0.5, 0.3333, 0.1218], ["C", 0.6667, 0.6667, 0.1218], ["C", 0.8333, 0.0, 0.1218], ["C", 0.6667, 0.1667, 0.1218], ["C", 0.8333, 0.5, 0.1218], ["C", 0.0, 0.8333, 0.1218], ["C", 0.0, 0.3333, 0.1218], ["Si", 0.1667, 0.6667, 0.1623], ["Si", 0.3333, 0.0, 0.1623], ["Si", 0.1667, 0.1667, 0.1623], ["Si", 0.3333, 0.5, 0.1623], ["Si", 0.5, 0.8333, 0.1623], ["Si", 0.5, 0.3333, 0.1623], ["Si", 0.6667, 0.6667, 0.1623], ["Si", 0.8333, 0.0, 0.1623], ["Si", 0.6667, 0.1667, 0.1623], ["Si", 0.8333, 0.5, 0.1623], ["Si", 0.0, 0.8333, 0.1623], ["Si", 0.0, 0.3333, 0.1623], ["C", 1.0, 0.5, 0.1757], ["C", 0.1667, 0.8333, 0.1757], ["C", 0.0, 0.0, 0.1757], ["C", 0.1667, 0.3333, 0.1757], ["C", 0.3333, 0.6667, 0.1757], ["C", 0.3333, 0.1667, 0.1757], ["C", 0.5, 0.5, 0.1757], ["C", 0.6667, 0.8333, 0.1757], ["C", 0.5, 1.0, 0.1757], ["C", 0.6667, 0.3333, 0.1757], ["C", 0.8333, 0.6667, 0.1757], ["C", 0.8333, 0.1667, 0.1757], ["Si", 1.0, 0.5, 0.2164], ["Si", 0.1667, 0.8333, 0.2164], ["Si", 0.0, 0.0, 0.2164], ["Si", 0.1667, 0.3333, 0.2164], ["Si", 0.3333, 0.6667, 0.2164], ["Si", 0.3333, 0.1667, 0.2164], ["Si", 0.5, 0.5, 0.2164], ["Si", 0.6667, 0.8333, 0.2164], ["Si", 0.5, 1.0, 0.2164], ["Si", 0.6667, 0.3333, 0.2164], ["Si", 0.8333, 0.6667, 0.2164], ["Si", 0.8333, 0.1667, 0.2164], ["C", 0.1667, 0.6667, 0.23], ["C", 0.3333, 0.0, 0.23], ["C", 0.1667, 0.1667, 0.23], ["C", 0.3333, 0.5, 0.23], ["C", 0.5, 0.8333, 0.23], ["C", 0.5, 0.3333, 0.23], ["C", 0.6667, 0.6667, 0.23], ["C", 0.8333, 0.0, 0.23], ["C", 0.6667, 0.1667, 0.23], ["C", 0.8333, 0.5, 0.23], ["C", 0.0, 0.8333, 0.23], ["C", 0.0, 0.3333, 0.23], ["H", 0.1667, 0.6667, 0.2529], ["H", 0.3333, 0.0, 0.2529], ["H", 0.1667, 0.1667, 0.2529], ["H", 0.3333, 0.5, 0.2529], ["H", 0.5, 0.8333, 0.2529], ["H", 0.5, 0.3333, 0.2529], ["H", 0.6667, 0.6667, 0.2529], ["H", 0.8333, 0.0, 0.2529], ["H", 0.6667, 0.1667, 0.2529], ["H", 0.8333, 0.5, 0.2529], ["H", 0.0, 0.8333, 0.2529], ["H", 0.0, 0.3333, 0.2529], ["O", 0.1542, 0.3331, 0.9644], ["O", 0.5818, 0.9462, 0.793], ["Sc", 0.8417, 0.2069, 0.8839], ["Sc", 0.1862, 0.5001, 0.6538], ["O", 0.3396, 0.1632, 0.7856], ["O", 0.2699, 0.63, 0.7317], ["Sc", 0.8917, 0.2622, 0.7022], ["Ti", 0.3105, 0.5029, 0.7138], ["Sc", 0.384, 0.8026, 0.819], ["Sc", 0.7051, 0.4228, 0.699], ["Sc", 0.4953, 0.6529, 0.9386], ["O", 0.4164, 0.4582, 0.9144], ["Sc", 0.1427, 0.1722, 0.7096], ["O", 0.6076, 0.5054, 0.6761], ["O", 0.3171, 0.9389, 0.8971], ["O", 0.6525, 0.8278, 0.9635], ["O", 0.6691, 0.3512, 0.9666], ["O", 0.9452, 0.4102, 0.8589], ["O", 0.1761, 0.8556, 0.963], ["O", 0.8332, 0.0585, 0.91], ["O", 0.5331, 0.8157, 0.9117], ["Sc", 0.0048, 0.1524, 0.9361], ["O", 0.416, 0.6582, 0.7939], ["O", 0.9488, 0.1521, 0.7339], ["Sc", 0.5742, 0.6521, 0.6545], ["Sc", 0.2076, 0.768, 0.7117], ["Sc", 0.2502, 0.9645, 0.7648], ["O", 0.2961, 0.6514, 0.8503], ["O", 0.4659, 0.4678, 0.8188], ["O", 0.1436, 0.6581, 0.6719], ["O", 0.2968, 0.2644, 0.6772], ["O", 0.3264, 0.1669, 0.6238], ["O", 0.5132, 0.512, 0.967], ["Sc", 0.3768, 0.7935, 0.8875], ["Sc", 0.6584, 0.9983, 0.937], ["Sc", 0.6886, 0.1913, 0.648], ["O", 0.4918, 0.4901, 0.6239], ["O", 0.615, 0.831, 0.7418], ["O", 0.3775, 0.9212, 0.7397], ["Sc", 0.8195, 0.9788, 0.6551], ["Ti", 0.4645, 0.111, 0.8835], ["Sc", 0.1331, 0.4786, 0.8769], ["O", 0.4872, 0.538, 0.736], ["O", 0.6652, 0.8245, 0.6251], ["O", 0.8107, 0.611, 0.7197], ["O", 0.4192, 0.1991, 0.912], ["O", 0.8248, 0.1501, 0.6236], ["O", 0.8372, 0.6555, 0.6252], ["Sc", 0.2914, 0.4833, 0.8235], ["Ti", 0.6472, 0.0788, 0.8225], ["O", 0.8402, 0.2125, 0.7822], ["O", 0.2832, 0.1119, 0.729], ["Sc", 0.7226, 0.3118, 0.764], ["O", 0.3401, 0.9266, 0.6852], ["O", 0.0296, 0.3413, 0.911], ["O", 0.8338, 0.1528, 0.9636], ["O", 0.164, 0.3363, 0.625], ["Ti", 0.8216, 0.5115, 0.9487], ["Sc", 0.9523, 0.5957, 0.6492], ["O", 0.4171, 0.2134, 0.8568], ["Sc", 0.4761, 0.0957, 0.7121], ["O", 0.8826, 0.4902, 0.7872], ["O", 0.6511, 0.2454, 0.8123], ["O", 0.849, 0.3996, 0.6733], ["Sc", 0.4071, 0.3054, 0.7507], ["Sc", 0.912, 0.3667, 0.817], ["Sc", 0.9018, 0.6448, 0.7584], ["O", 0.3292, 0.6697, 0.6254], ["O", 0.4924, 0.9712, 0.8482], ["O", 0.2275, 0.6255, 0.9082], ["O", 0.7723, 0.7242, 0.7676], ["Sc", 0.2293, 0.0243, 0.9364], ["Sc", 0.6858, 0.7064, 0.7206], ["O", 0.7156, 0.8019, 0.6818], ["O", 0.5142, 0.0086, 0.9635], ["O", 0.1512, 0.1309, 0.9113], ["O", 0.5577, 0.2217, 0.6763], ["Sc", 0.1533, 0.1592, 0.6451], ["O", 0.9896, 0.5014, 0.9644], ["O", 0.5901, 0.4155, 0.7781], ["O", 0.8124, 0.1409, 0.8412], ["O", 0.2708, 0.8288, 0.7913], ["O", 0.026, 0.0139, 0.9635], ["O", 0.0883, 0.7994, 0.742], ["O", 0.1076, 0.4067, 0.8003], ["O", 0.9085, 0.3997, 0.7356], ["Sc", 0.5755, 0.5955, 0.7828], ["O", 0.6514, 0.33, 0.6235], ["O", 0.6401, 0.1453, 0.897], ["O", 0.5736, 0.3008, 0.731], ["O", 0.1537, 0.8188, 0.6242], ["O", 0.0159, 0.4949, 0.6234], ["Sc", 0.3072, 0.2854, 0.8873], ["O", 0.8322, 0.6663, 0.966], ["Sc", 0.1473, 0.4935, 0.942], ["Sc", 0.4803, 0.325, 0.6516], ["Sc", 0.4819, 0.2902, 0.8152], ["O", 0.2278, 0.3396, 0.7411], ["O", 0.7524, 0.098, 0.6774], ["Sc", 0.3199, 0.8431, 0.6468], ["O", 0.3332, 0.6444, 0.9641], ["O", 0.2167, 0.3645, 0.8598], ["O", 0.9841, 0.9978, 0.6235], ["O", 0.3489, 0.1858, 0.9652], ["O", 0.5005, 0.0035, 0.6254], ["O", 0.7196, 0.4816, 0.9185], ["O", 0.1225, 0.381, 0.6933], ["Sc", 0.0365, 0.3423, 0.7596], ["Sc", 0.7522, 0.0361, 0.7548], ["O", 0.3833, 0.5872, 0.6782], ["Sc", 0.5089, 0.3624, 0.9395], ["Sc", 0.4286, 0.7859, 0.7595], ["O", 0.0091, 0.0729, 0.6775], ["O", 0.6732, 0.1345, 0.7332]]}, "definitions": "The barrier for holes is the channel's valence edge less the insulator's, and that for electrons is the insulator's conduction edge less the channel's. By our own rule, the glass's valence edge passes over one filled level for every 20 anions, which in oxides usually puts it 0.2 to 0.7 eV under the highest, and with nitrogen can put it further. Its conduction edge passes over up to as many empty levels that are spread over fewer than ten atoms.", "run_times": ["r²SCAN and HSE06 on the channel's crystal (8 atoms): 8 s on 16 vCPUs (Intel Xeon).", "melt, quench and vibrations of the glass with PET-MAD, 6 runs (107 atoms): 843 to 2,579 s each on 4 vCPUs (AMD EPYC, Intel Xeon).", "r²SCAN relaxation of the glass in the DFT code, 6 runs (107 atoms): 112 to 382 s each on 16 vCPUs (AMD EPYC, Intel Xeon).", "levels of the glass in the DFT code, once with HSE06 and twice with dielectric-dependent PBE0, 6 runs (107 atoms): 259 to 452 s each on 16 vCPUs (AMD EPYC, Intel Xeon).", "melt and quench of the insulator on the channel with PET-MAD, 10 runs (282 atoms): 855 to 9,969 s each on 16 vCPUs (AMD EPYC, Intel Xeon).", "r²SCAN relaxation of the stack in the DFT code, 10 runs (378 atoms): 198 to 500 s each on 16 vCPUs (AMD EPYC, Intel Xeon)."]}